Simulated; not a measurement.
{"formula": "CoTiNbO6", "space_group": "P4_2nm", "property": "effective masses", "method": {"name": "r²SCAN+U without spin–orbit coupling or phonons, as the bare bands' conductivity masses, averaged over each edge's carriers at 300 K", "program": "The DFT code and BoltzTraP2 26.3.1", "known_error": "We have no test on the edges of a gap that may lie between d levels, whose masses depend strongly on the functional and the U."}, "notes": ["A carrier's mass is the harmonic mean over directions.", "The distance to the next band is the least at one k-point, among the states within 0.1 eV of the edge.", "The remaining notes are on the crystal's structure and ground state.", "In a compound of low-spin Fe, Co or Ni without moments, the gap in r²SCAN+U can be too wide as well as too narrow."], "caution": "Some of these results are doubtful; see the notes after them.", "structure": {"cell": {"a": 4.577, "c": 8.878}, "sites": [["Co", "2a", 0, 0, 0], ["Ti", "2a", 0, 0, 0.3297], ["Nb", "2a", 0, 0, 0.666], ["O", "4c", 0.1908, 0.1908, 0.1644], ["O", "4c", 0.1956, 0.1956, 0.8374], ["O", "4c", 0.2013, 0.2013, 0.5009]], "relaxed_in": "r²SCAN+U (U = 2.3 eV on Co and 1.4 eV on Ti)", "starting_structure": "a calculated one from the Alexandria database"}, "values": {"electron_mass_mₑ": 1.1, "electron_masses_by_direction_mₑ": {"in the ab plane": 1.2, "along c": 0.9}, "electron_density_of_states_mass_mₑ": 1.0, "effective_density_of_conduction_states_at_300_K_per_cm3": 2.5e+19, "conduction_bottom_at": "Γ", "distance_to_the_next_conduction_band_eV": 0.44, "hole_mass_mₑ": 1.9, "hole_masses_by_direction_mₑ": {"in the ab plane": 1.9, "along c": 2.0}, "hole_density_of_states_mass_mₑ": 1.9, "effective_density_of_valence_states_at_300_K_per_cm3": 6.8e+19, "valence_top_at": "Γ", "distance_to_the_next_valence_band_eV": 0.0}, "ground_state": {"method": "r²SCAN+U", "program": "dft", "energy_above_hull_meV_per_atom": 57, "magnetic_order": "none"}, "notes_on_the_results": {"notes": ["The gap of these bands, 1.54 eV, is well under HSE06's with spin–orbit coupling, 2.64, but HSE06 can overstate the gaps of such compounds, so either may be the nearer."]}, "run_times": {"this_property": ["r²SCAN+U single point with band energies (18 atoms, 192 k-points, bands at 40 k-points): 44 s on 4 vCPUs (Intel Xeon).", "r²SCAN+U single point with band energies, 4 runs (18 atoms, 192 k-points): from 27 s (bands at 153 k-points) to 67 s (bands at 320 k-points) on 16 vCPUs (Intel Xeon), summing to 3.0 min.", "BoltzTraP2, band interpolation and Boltzmann transport (18 atoms, 6 bands, 300 irreducible k-points): 7 s on 4 vCPUs (AMD EPYC).", "Together these used 52 vCPU-minutes."]}}